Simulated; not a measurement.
{"formula": "InSnP14", "space_group": "Pnma", "property": "relaxed structure and formation energy", "method": {"name": "r²SCAN", "program": "dft", "known_error": "On compounds other than oxides and halides in our tests, it missed measured formation enthalpies by 0.06 eV per atom and volumes by 1.6% on average. Its competing phases and elements may have used any of our builds. Put on one zero, their energies agreed within 0.13 meV per atom in nine of ten, but about one magnetic run in fifty ended in another state."}, "notes": ["A learned potential took the relaxation's first steps, and DFT finished it. No distortion of lower symmetry was looked for, except any that an order of spins or orbitals brings, so the crystal may be unstable against one.", "The hull is built from a list of measured and predicted phases of these elements, in the same method. Most of those were relaxed by a learned potential and then loosely by DFT, which in a few left the potential's cell as it was.", "The states at the Fermi level are averaged over about 0.1 eV.", "A label such as P1 counts that element's sites, in the structure's order.", "Our list of phases has no other structure of this formula, so none was compared.", "r²SCAN puts grey tin, the reference for Sn, about 0.1 eV per atom too far below white tin, the metal (against the real difference in Mehl et al., arXiv:2010.07168). So a metal's formation energy can be about 0.1 eV too high for each Sn atom, as our fit to measured intermetallics also finds, with a wide scatter. That changes its energy above the hull only where elemental Sn is a competing phase."], "values": {"formation_energy_eV_per_atom": -0.019, "energy_above_hull_meV_per_atom": 50, "cohesive_energy_eV_per_atom": 3.33, "band_gap_eV": 0.0, "states_at_fermi_level_per_eV_per_atom": 0.34, "unenhanced_sommerfeld_coefficient_mJ_per_K2_per_mol_of_atoms": 0.81, "density_g_per_cm3": 3.09, "volume_Å3_per_atom": 22.42, "magnetic_order": "none", "formation_energy_with_spin_orbit_eV_per_atom": -0.018, "band_gap_with_spin_orbit_eV": 0.0, "states_at_fermi_level_with_spin_orbit_per_eV_per_atom": 0.34, "dimensions_of_bonding": 3, "is_polar": false, "nearest_neighbours_Å": {"P–P": 2.2, "In–P": 2.62, "Sn–P": 2.67}, "neighbours": {"In": "4 P (2 at 2.62, 1 at 2.63 and 1 at 2.65 Å) [InP₄, with angles of 98, 101, 102 and 125°]", "Sn": "4 P (1 at 2.67, 1 at 2.76 and 2 at 2.94 Å) [SnP₄, all to one side, with angles of 74, 80 and 155°]", "P1, P3 and P8": "2 P at 2.20 to 2.22 Å (97 to 99° apart), 1 In at 2.62 to 2.65 Å and 1 Sn at 2.67 to 2.94 Å", "P2, P4, P5, P6 and P7": "3 P at 2.20 to 2.28 Å", "P9": "3 P (1 at 2.20, 1 at 2.22 and 1 at 2.23 Å)"}, "lowest_mixture_of_other_formulas": [{"formula": "P", "space_group": "P2/c", "share_of_atoms": 0.75, "formation_energy_eV_per_atom": -0.02, "lies_below_the_elements_reference": true}, {"formula": "InP", "space_group": "F-43m", "share_of_atoms": 0.125, "formation_energy_eV_per_atom": -0.378, "structure_is_from": "the Materials Project"}, {"formula": "SnP", "space_group": "P-3", "share_of_atoms": 0.125, "formation_energy_eV_per_atom": -0.053, "structure_is_from": "our own calculations"}], "energy_above_that_mixture_meV_per_atom": 50}, "structure": {"cell": {"a": 13.204, "b": 9.806, "c": 11.081}, "sites": [["In", "4c", 0.1816, 0.25, 0.0065], ["Sn", "4c", 0.3368, 0.25, 0.4136], ["P", "4c", 0.0288, 0.25, 0.162], ["P", "4c", 0.0897, 0.25, 0.6098], ["P", "4c", 0.33, 0.25, 0.1651], ["P", "4c", 0.4492, 0.25, 0.7779], ["P", "8d", 0.0288, 0.5772, 0.1501], ["P", "8d", 0.0619, 0.0807, 0.2892], ["P", "8d", 0.0791, 0.5785, 0.5926], ["P", "8d", 0.135, 0.0433, 0.8674], ["P", "8d", 0.1799, 0.0761, 0.6787]], "relaxed_in": "r²SCAN", "before_relaxation": {"source": "a guess, made by putting other elements into another crystal's structure, and relaxing or resizing it with learned potentials", "space_group": "Pnma", "cell": {"a": 13.205, "b": 9.848, "c": 11.089}, "sites": [["In", "4c", 0.1768, 0.25, 0.0078], ["Sn", "4c", 0.3279, 0.25, 0.4146], ["P", "4c", 0.0228, 0.25, 0.1609], ["P", "4c", 0.0967, 0.25, 0.6114], ["P", "4c", 0.3239, 0.25, 0.1655], ["P", "4c", 0.4548, 0.25, 0.7767], ["P", "8d", 0.0239, 0.5776, 0.1511], ["P", "8d", 0.0553, 0.0807, 0.2867], ["P", "8d", 0.0864, 0.5768, 0.5957], ["P", "8d", 0.1401, 0.0433, 0.8696], ["P", "8d", 0.1854, 0.0776, 0.6815]]}}, "notes_on_the_results": {"notes": ["The values with spin–orbit coupling rest on a further run, with no atom moved. All the others leave it out. The coupling's change in the states at the Fermi level is only rough, above all near a band's edge, since its tetrahedra aren't corrected for the bands' curvature.", "Through its 4 P, In shares corners with 4 Sn. Through its 4 P, Sn shares corners with 4 In.", "The formation energy is relative to tetragonal In, grey Sn and black P (measured enthalpies usually start from red P or else from white P, which lies higher).", "The relaxed crystal is itself among the listed phases, one built by analogy with a form of CdSnP₁₄.", "No moments survive from a start with parallel spins.", "Its Fermi level lies about 0.4 eV above a gap of about 1.3 eV, with 4 electrons between them for every 64 atoms."]}, "run_times": {"relaxation_and_ground_state": ["The learned potential PET-MAD, first guess at the structure, which DFT may not use (64 atoms): 16 s on 4 vCPUs (AMD EPYC).", "r²SCAN single point, 4 runs (64 atoms): from 14 s (24 k-points, light settings) to 37 s (72 k-points) on 16 vCPUs (AMD EPYC), summing to 1.8 min.", "r²SCAN relaxation (64 atoms, 36 k-points, 8 steps): 63 s on 16 vCPUs (AMD EPYC).", "r²SCAN single point with band energies (64 atoms, 36 k-points, bands at 55 k-points): 76 s on 16 vCPUs (AMD EPYC).", "r²SCAN single point with density of states (64 atoms, 3×3×3 k-mesh, 6×6×6 k-mesh for the density of states): 53 s on 16 vCPUs (AMD EPYC).", "r²SCAN+SOC single point with density of states (64 atoms, 3×3×3 k-mesh, 6×6×6 k-mesh for the density of states): 3.3 min on 16 vCPUs (AMD EPYC).", "Together these used 2.2 vCPU-hours."]}}